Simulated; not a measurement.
{"layers_of": "PF3", "formula": "PF3", "series": "Only the coverage changes.", "face": "Ni(111)", "about": "Part of a network of reactions for the thermal atomic layer deposition of Ni on itself. The slab was cut from the crystal at rev-vdW-DF2's lattice (a = 3.497 Å), and is 6.1 Å thick, with its lowest 50% of atoms held. It's a magnet in rev-vdW-DF2, with up to 0.7 μB on an atom, and the learned potentials that proposed its structures take no spin. In rev-vdW-DF2's tests of this slab with Cl, CO and an adatom, a finer k-mesh than the energies' moved an energy of adsorption by up to 0.01 eV (0.8%), a wider cell (where the site was the same) by 0.007 eV (0.4%), and more held layers by 0.01 eV (0.6%), where the percentages are of those energies' mean size. r²SCAN+rVV10 makes the clean slab a stronger magnet than rev-vdW-DF2 does (0.81 μB an atom against 0.65), and can stand apart on it: counted from CH₄ and H₂, it puts a C atom 0.48 eV higher, against at most 0.13 on the pure metals without spin.", "method": "Plane-wave PAW DFT in our DFT code. rev-vdW-DF2 made the structures and vibrations, from starts that learned potentials proposed, and r²SCAN+rVV10, optB88-vdW and RPBE are single points on those structures. optB88-vdW is close kin to rev-vdW-DF2, so their agreement shows little. RPBE has no dispersion, so it binds large fragments too weakly, to the slab and to each other. A star marks what is adsorbed. Energies are electronic, with no zero-point energy unless they say so. PET-MAD ran with D3 dispersion. The slab is Ni64, with its lowest 32 atoms held, in a cell of 0.85 nm² by 22.5 Å, with a dipole correction. Its k-mesh is 2×2 shifted for structures and 3×3 shifted for energies, which are extrapolated from a Gaussian smearing of 0.2 eV. Each energy had a search for lower electronic states. rev-vdW-DF2's also tested for a magnet, and the other methods have spin only where it found one. Each layer is the lowest that was found with every copy whole and touching the slab, and with no atom of the slab over about 1.8 Å from its site. It has to repeat with the cell, so an order that doesn't fit is missed. Copies may not come within bonding distance, of about 1.25 single bonds, except by metal, Si or B atoms, or as bare P. Nothing here tests a layer against breaking up, or against a compound of the film.", "known_errors": ["Against 9 binding energies of H, O and small molecules on Ru, Rh and Ir, derived from measurements, the mean absolute error was 0.33 eV (29% of the mean size) in rev-vdW-DF2, 0.49 (43%) in r²SCAN+rVV10, 0.33 (29%) in optB88-vdW and 0.29 (25%) in RPBE. In rev-vdW-DF2, all of them were too strong. RPBE's error is mostly that of NH₃ and two alkanes, which it binds too weakly or not at all. In rev-vdW-DF2, 7 differences between them of over 0.2 eV (0.61 on average) were 25% off, and 100% had the right sign. So rev-vdW-DF2 missed our pass mark (0.2 eV and 25%, with differences under 50% off and 85% right in sign). Trends between faces are barely tested. No measured case had a halogen, a precursor or a large ligand, or was on Mo or a compound.", "Against the 7 densest layers seen in vacuum on Ru and Rh, the mean absolute error was 0.10 of a layer (17% of the mean size) in rev-vdW-DF2, 0.14 (23%) in r²SCAN+rVV10, 0.10 (17%) in optB88-vdW and 0.08 (14%) in RPBE. Ours end where one more molecule binds by under 30 kT, partly at assumed temperatures, and Cl's and Br's were 56% and 31% too dense in rev-vdW-DF2, though slow sticking may limit the measured ones. Against 2 measured falls of binding with coverage on Ru, the mean absolute error was 0.18 eV (41% of the mean size) in rev-vdW-DF2, 0.15 (34%) in r²SCAN+rVV10, 0.18 (40%) in optB88-vdW and 0.07 (16%) in RPBE. So rev-vdW-DF2 met our pass mark (20% in the layers, and 0.2 eV and 50% in the falls). No measured case was of a large ligand, or on Mo or a compound.", "For 42 random fragments and faces, a search twice as long from another seed differed by 0.010 eV a copy on average over 216 counts (4% of their mean change with coverage), and 0.24 at worst, where no atom of the slab had moved by over 0.8 Å. Where one had, it was 0.037 eV a copy on average over 69 counts (11% of their mean change with coverage), and 0.23 at worst.", "In 54 random cases with no spin in the narrower cells, VASP's r²SCAN+rVV10 gave the changes in a copy's mean energy with coverage within 0.011 eV of this program's on average (2.4% of their mean size), and 0.05 eV at worst."], "search": "At each count the learned potential PET-MAD began 80 to 96 relaxations, of ordered and random arrangements and of changes to the lowest. Another learned potential also ranked the lowest, with short anneals. DFT relaxed up to 7 of each count, and a lower one may exist.", "reaction": "PF3(g) → PF3*", "how_to_read": "A further copy's energy is the mean for those added since the row before. Structures have z from the clean slab's highest atom. Only the last listed copy vibrates, with everything else still, and it needn't be a typical one.", "clean_face_in_rev-vdW-DF2": {"sides_Å": [[9.89, 0.0], [-4.95, 8.57]], "repeats_of_its_smallest_cell": 16, "work_function_eV": 5.33, "highest_atoms_Å": "Ni 1.24 0.71 -2.00; Ni 0.00 2.85 -2.00; Ni -1.23 5.00 -2.00; Ni -2.47 7.14 -2.00; Ni 3.71 0.71 -2.00; Ni 2.48 2.85 -2.00; Ni 1.24 4.99 -2.00; Ni 0.00 7.14 -2.00; Ni 6.18 0.71 -2.00; Ni 4.95 2.85 -2.00; Ni 3.71 4.99 -2.00; Ni 2.48 7.14 -2.00; Ni 8.66 0.71 -2.00; Ni 7.42 2.85 -2.00; Ni 6.18 4.99 -2.00; Ni 4.95 7.14 -2.00; Ni 0.00 0.00 0.00; Ni -1.23 2.14 0.00; Ni -2.47 4.28 0.00; Ni -3.71 6.42 0.00; Ni 2.47 0.00 0.00; Ni 1.24 2.14 0.00; Ni 0.00 4.28 0.00; Ni -1.23 6.42 0.00; Ni 4.95 0.00 0.00; Ni 3.71 2.14 0.00; Ni 2.47 4.28 0.00; Ni 1.24 6.42 0.00; Ni 7.42 0.00 0.00; Ni 6.18 2.14 0.00; Ni 4.95 4.28 0.00; Ni 3.71 6.42 0.00"}, "layers": [{"copies": 1, "per_nm²": 1.2, "each_further_copy_eV": {"rev-vdW-DF2": -1.43, "r²SCAN+rVV10": -1.75, "optB88-vdW": -1.43, "RPBE": -0.8, "range": "0.95 eV, 70% of their mean size (0.32 eV without RPBE)", "signs": "agree"}, "in_rev-vdW-DF2": {"copies_by_their_bonds": {"P to 1 Ni": 1}, "bonds_to_the_slab_Å": {"P–Ni": "2.05"}, "mean_bader_charge_e": -0.02, "work_function_eV": 5.43, "moment_of_the_cell_μB": {"clean": 41.45, "with_it": 40.95}, "largest_move_of_a_slab_atom_Å": 0.12, "the_last_copy's_wavenumbers_cm-1": "19 32 33 166 167 192 341 341 486 812 813 814", "structure_Å": "F -0.67 1.17 2.96; P 0.03 -0.01 2.17; F 1.40 0.01 2.95; F -0.63 -1.21 2.96"}}, {"copies": 2, "per_nm²": 2.4, "each_further_copy_eV": {"rev-vdW-DF2": -1.46, "r²SCAN+rVV10": -1.78, "optB88-vdW": -1.47, "RPBE": -0.74, "range": "1.04 eV, 76% of their mean size (0.32 eV without RPBE)", "signs": "agree"}, "mean_of_all_copies_eV": {"rev-vdW-DF2": -1.45, "r²SCAN+rVV10": -1.77, "optB88-vdW": -1.45, "RPBE": -0.77}, "in_rev-vdW-DF2": {"copies_by_their_bonds": {"P to 1 Ni": 2}, "bonds_to_the_slab_Å": {"P–Ni": "2.05"}, "to_the_nearest_other_copy_Å": "3.12", "mean_bader_charge_e": -0.01, "work_function_eV": 5.49, "moment_of_the_cell_μB": {"clean": 41.45, "with_it": 40.54}, "largest_move_of_a_slab_atom_Å": 0.12, "the_last_copy's_wavenumbers_cm-1": "31 39 47 166 167 191 342 342 485 807 812 816", "structure_Å": "F 3.87 -0.01 2.96; P 2.50 0.00 2.18; F 1.81 -1.19 2.96; F 1.81 1.18 2.96; F 6.34 4.28 2.96; P 4.97 4.28 2.18; F 4.29 3.09 2.96; F 4.27 5.46 2.96"}}, {"copies": 3, "per_nm²": 3.5, "each_further_copy_eV": {"rev-vdW-DF2": -1.5, "r²SCAN+rVV10": -1.83, "optB88-vdW": -1.54, "RPBE": -0.69, "range": "1.14 eV, 82% of their mean size (0.33 eV without RPBE)", "signs": "agree"}, "mean_of_all_copies_eV": {"rev-vdW-DF2": -1.46, "r²SCAN+rVV10": -1.79, "optB88-vdW": -1.48, "RPBE": -0.74}, "in_rev-vdW-DF2": {"copies_by_their_bonds": {"P to 1 Ni": 3}, "bonds_to_the_slab_Å": {"P–Ni": "2.05"}, "to_the_nearest_other_copy_Å": "3.11", "mean_bader_charge_e": 0.0, "work_function_eV": 5.52, "moment_of_the_cell_μB": {"clean": 41.45, "with_it": 40.03}, "largest_move_of_a_slab_atom_Å": 0.12, "the_last_copy's_wavenumbers_cm-1": "43 45 54 166 166 191 343 343 485 807 812 818", "structure_Å": "F 7.99 3.31 2.96; P 8.68 2.13 2.17; F 10.05 2.12 2.95; F 8.00 0.94 2.96; F 3.05 0.96 2.96; P 3.73 2.14 2.17; F 3.05 3.33 2.95; F 5.11 2.14 2.95; F 0.56 7.60 2.96; P 1.25 6.42 2.17; F 2.62 6.42 2.95; F 0.57 5.23 2.96"}}, {"copies": 4, "per_nm²": 4.7, "each_further_copy_eV": {"rev-vdW-DF2": -1.53, "r²SCAN+rVV10": -1.84, "optB88-vdW": -1.59, "RPBE": -0.63, "range": "1.21 eV, 87% of their mean size (0.31 eV without RPBE)", "signs": "agree"}, "mean_of_all_copies_eV": {"rev-vdW-DF2": -1.48, "r²SCAN+rVV10": -1.8, "optB88-vdW": -1.51, "RPBE": -0.72}, "in_rev-vdW-DF2": {"copies_by_their_bonds": {"P to 1 Ni": 4}, "bonds_to_the_slab_Å": {"P–Ni": "2.05 to 2.06"}, "to_the_nearest_other_copy_Å": "3.12", "mean_bader_charge_e": 0.0, "work_function_eV": 5.55, "moment_of_the_cell_μB": {"clean": 41.45, "with_it": 39.63}, "largest_move_of_a_slab_atom_Å": 0.12, "the_last_copy's_wavenumbers_cm-1": "54 55 55 166 166 191 343 343 484 806 814 815", "structure_Å": "F 1.80 5.46 2.96; P 2.49 4.27 2.17; F 1.80 3.08 2.95; F 3.86 4.27 2.95; F -0.67 1.18 2.95; P 0.02 -0.01 2.17; F -0.67 -1.20 2.95; F 1.39 -0.01 2.95; F 4.28 1.18 2.96; P 4.96 -0.01 2.17; F 4.28 -1.20 2.95; F 6.33 -0.01 2.95; F -3.14 5.46 2.96; P -2.46 4.27 2.17; F -3.14 3.08 2.95; F -1.08 4.27 2.95"}}, {"copies": 5, "per_nm²": 5.9, "each_further_copy_eV": {"rev-vdW-DF2": 0.81, "r²SCAN+rVV10": 0.09, "optB88-vdW": 0.82, "RPBE": 2.81, "range": "2.72 eV, 240% of their mean size (0.73 eV without RPBE)", "signs": "agree"}, "mean_of_all_copies_eV": {"rev-vdW-DF2": -1.02, "r²SCAN+rVV10": -1.42, "optB88-vdW": -1.04, "RPBE": -0.01}, "in_rev-vdW-DF2": {"copies_by_their_bonds": {"P to 1 Ni": 3, "P to 3 Ni": 2}, "bonds_to_the_slab_Å": {"P–Ni": "2.08 to 2.29"}, "to_the_nearest_other_copy_Å": "2.41 to 2.47", "mean_bader_charge_e": -0.02, "work_function_eV": 5.89, "moment_of_the_cell_μB": {"clean": 41.45, "with_it": 37.69}, "largest_move_of_a_slab_atom_Å": 0.18, "the_last_copy_is_bonded": "P to 3 Ni", "the_last_copy's_wavenumbers_cm-1": "98 99 139 139 181 211 369 370 468 744 752 752", "structure_Å": "F 0.36 7.21 3.19; P 1.36 6.47 2.26; F 2.68 7.02 2.91; F 1.29 5.11 3.02; F -1.32 0.70 2.63; P -2.46 1.42 1.77; F -3.64 0.80 2.64; F -2.40 2.76 2.63; F 6.10 4.65 3.19; P 4.96 4.15 2.26; F 3.82 4.90 3.02; F 4.78 2.74 2.91; F 0.02 3.06 2.92; P 1.15 2.20 2.26; F 2.37 2.81 3.02; F 1.01 0.96 3.20; F -3.82 7.12 2.65; P -2.45 7.13 1.81; F -1.78 8.31 2.65; F -1.77 5.95 2.66"}}, {"copies": 6, "per_nm²": 7.1, "each_further_copy_eV": {"rev-vdW-DF2": 3.73, "r²SCAN+rVV10": 3.1, "optB88-vdW": 3.71, "RPBE": 5.73, "range": "2.63 eV, 65% of their mean size (0.63 eV without RPBE)", "signs": "agree"}, "mean_of_all_copies_eV": {"rev-vdW-DF2": -0.23, "r²SCAN+rVV10": -0.67, "optB88-vdW": -0.25, "RPBE": 0.95}, "in_rev-vdW-DF2": {"copies_by_their_bonds": {"P to 1 Ni": 3, "P to 3 Ni": 3}, "bonds_to_the_slab_Å": {"P–Ni": "2.12 to 2.55"}, "to_the_nearest_other_copy_Å": "2.31", "mean_bader_charge_e": -0.07, "work_function_eV": 5.97, "moment_of_the_cell_μB": {"clean": 41.45, "with_it": 37.3}, "largest_move_of_a_slab_atom_Å": 0.32, "the_last_copy_is_bonded": "P to 3 Ni", "the_last_copy's_wavenumbers_cm-1": "127 141 184 192 225 268 383 446 513 626 835 838", "structure_Å": "F 2.23 8.05 2.57; P 0.68 8.23 2.40; F 0.23 7.09 3.38; F 0.46 9.33 3.50; F -0.29 0.46 2.57; P 0.65 1.72 2.41; F -0.12 2.67 3.38; F 1.71 1.36 3.50; F 4.29 6.44 2.57; P 4.91 5.00 2.41; F 4.07 4.26 3.51; F 6.12 5.19 3.38; F 7.83 3.92 2.37; P 7.20 2.60 1.80; F 7.63 1.72 3.03; F 5.76 2.86 2.54; F 2.08 3.52 2.55; P 1.59 4.91 1.80; F 2.12 5.71 3.04; F 0.12 4.79 2.36; F -3.52 7.52 3.03; P -2.56 7.46 1.79; F -1.61 8.57 2.54; F -1.72 6.24 2.36"}}], "denser_layers": "With 7 copies DFT's relaxations left no such layer: a copy rose out of contact with the slab (2 starts). Beyond 5 in the cell further copies are unbound against PF3(g) in every method, so those rows are forced packings. A real layer may saturate well before that.", "lower_structures": ["In rev-vdW-DF2, with 6 in the cell, a start in which a copy rose out of contact with the slab ended 4.35 eV a cell lower, so that layer is at best metastable."], "whether_the_methods_agree_on_further_copies": {"margin_eV": 0.05, "on_each_member's_sign": {"agree": 6, "disagree": 0}, "on_each_pair's_order": {"agree": 9, "disagree": 5, "too_close_to_tell": 1}}, "run_times": ["a search for a fragment's layers with the learned potential PET-MAD (92 atoms): 3,031 s on 16 vCPUs (AMD EPYC).", "anneals by molecular dynamics, and relaxations with a learned potential, and not DFT, 7 runs (68 to 92 atoms): 75 to 158 s each on one shared H100.", "relaxations with a learned potential, and not DFT, 7 runs (68 to 92 atoms): 2 to 6 s each on one shared H100.", "rev-vdW-DF2 relaxation of a slab in our DFT code, 32 runs (64 to 92 atoms): 78 to 2,118 s each on 16 vCPUs (AMD EPYC, Intel Xeon).", "rev-vdW-DF2 single point on a slab in our DFT code, with a search for lower electronic states, 8 runs (64 to 88 atoms): 145 to 325 s each on 16 vCPUs (AMD EPYC, Intel Xeon).", "r²SCAN+rVV10 single point on a slab in our DFT code, with a search for lower electronic states, 7 runs (64 to 88 atoms): 400 to 1,738 s each on 16 vCPUs (AMD EPYC, Intel Xeon).", "optB88-vdW single point on a slab in our DFT code, with a search for lower electronic states, 7 runs (64 to 88 atoms): 158 to 569 s each on 16 vCPUs (AMD EPYC, Intel Xeon).", "RPBE single point on a slab in our DFT code, with a search for lower electronic states, 7 runs (64 to 88 atoms): 119 to 427 s each on 16 vCPUs (AMD EPYC, Intel Xeon).", "rev-vdW-DF2 force constants of an adsorbate by finite differences in our DFT code, 6 runs (68 to 88 atoms): 451 to 1,479 s each on 16 vCPUs (AMD EPYC, Intel Xeon)."]}